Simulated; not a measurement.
{"step": "SiH4* + Cl* → SiH3* + HCl*", "covered_by": "Cl*, 10 in the cell, or 8.0 a nm²", "face": "tetragonal WSi₂(112)", "about": "Part of a network of reactions for the thermal atomic layer deposition of WSi2 on itself. The slab was cut from the crystal at rev-vdW-DF2's lattice (a = 3.226, c = 7.858 Å), and is 8.4 Å thick, with its lowest 57% of atoms held and Si outermost. In rev-vdW-DF2 it had the lowest surface energy of 19 endings of 9 low-index faces that aren't polar, each in its smallest cell, at chemical potentials midway between those of the film's equilibria with its two neighbouring solids. In rev-vdW-DF2's tests of this slab with Cl, CO and an adatom, a finer k-mesh than the energies' moved an energy of adsorption by up to 0.005 eV (0.3%), a wider cell (where the site was the same) by 0.04 eV (2.4%), and more held layers by 0.09 eV (5.5%), where the percentages are of those energies' mean size. Its outer atoms shift off their symmetric places, in patterns that lie within 0.02 eV a cell of one another. The film is taken to be this form of the crystal, though it may grow in another, or be amorphous.", "method": "Plane-wave PAW DFT in our DFT code. rev-vdW-DF2 made the structures and vibrations, from starts that learned potentials proposed, and r²SCAN+rVV10, optB88-vdW and RPBE are single points on those structures. optB88-vdW is close kin to rev-vdW-DF2, so their agreement shows little. RPBE has no dispersion, so it binds large fragments too weakly, to the slab and to each other. A star marks what is adsorbed. Energies are electronic, with no zero-point energy unless they say so. PET-MAD ran with D3 dispersion. The slab is W24Si60, with its lowest 48 atoms held, in a cell of 1.24 nm² by 27.5 Å, with a dipole correction. Its k-mesh is 2×2 shifted for structures and 3×3 for energies, which are extrapolated from a Gaussian smearing of 0.2 eV. Each energy had a search for lower electronic states. rev-vdW-DF2's also tested for a magnet, and the other methods have spin only where it found one. In a bond or a structure the slab's atoms are marked (s) and the layer's (l), and z is from the slab's highest atom under the layer alone. Atoms count as bonded within 1.22 times the sum of their covalent radii plus 0.1 Å, and hollows of different stacking aren't told apart. Wavenumbers are with the slab held still, so by the reduced mass the stretch of a bond to one of its atoms is too low, by up to about half where that atom is much the lighter. The layer is held still too, so the stretch of a heavy atom's bond to one of its light atoms can be several times too low. The layer's copies are spectators, and whatever the equation names is added to them. Every structure has that same count, which stay whole on the slab but are arranged anew, and its energy is taken against the layer alone, as its own search arranged it, which needn't be the lowest way. What is added can squeeze the spectators into the rest of a small cell, which can cost more than on a wide face at this coverage. Only a metal atom that is added, bare or in a complex, may bond to spectators, and not if one of its ligands is their like. Any other bond to one counts as another species, and so as another step. Whether such a layer would form, or last at a process's temperature, isn't tested here. Each reactant and product is at its lowest found, in a cell of its own with the whole layer. But SiH4* was sought by landing the free molecule, so a lower form may lie behind a barrier. A path may pass through such a form, and the values still count from the given one.", "the_layer_alone_in_rev-vdW-DF2": {"copies_by_their_bonds": {"Cl to 1 Si": 9, "Cl to 1 Si and 1 W": 1}, "it_rebuilds_the_face": "It moves atoms of the slab by up to about 1.8 Å."}, "search": "The learned potential PET-MAD began 18 scans and 40 guesses with the bonds half made, tried tops in 80 further arrangements of the spectators, and refined the lowest. DFT tried 2 of its lowest paths, and a lower one may exist. Moves between sites, of the spectators too, are taken to be faster than the step.", "known_errors": ["Against 15 barriers of small molecules on Ru, Rh, Ir and NiAl, derived from measurements (three are those of functionals that match molecular beams, one of them RPBE), the mean absolute error was 0.41 eV (46% of the mean size) in rev-vdW-DF2, 0.50 (55%) in r²SCAN+rVV10, 0.35 (39%) in optB88-vdW and 0.16 (18%) in RPBE. On average rev-vdW-DF2 put the 7 from the gas 0.56 eV (77%) too low, the 5 splittings on the surface 0.29 eV (31%) too low and the 3 recombinations 0.28 eV (22%) too high. In rev-vdW-DF2, 29 differences between them of over 0.2 eV (0.87 on average) were 58% off, and 86% had the right sign. So rev-vdW-DF2 missed our pass mark (0.2 eV and 25%, with differences under 50% off and 85% right in sign). RPBE met it. Trends between faces are barely tested. No measured case had a halogen, a precursor or a large ligand, or was on Mo or a silicide.", "That check is of clean faces. Among spectators only two values were checked, water's binding among O on Ru and CO's barrier to burning among O on Rh (with 0.44 of a layer, against the measured 0.5), and the mean absolute error was 0.18 eV (20% of the mean size) in rev-vdW-DF2, 0.33 (37%) in r²SCAN+rVV10, 0.18 (21%) in optB88-vdW and 0.27 (30%) in RPBE. These are too few for a pass.", "A lower arrangement may exist. A fragment that is no step's reactant has seldom had such a start.", "Of 161 random states and tops on covered faces, a search twice as long from another seed found one lower by over 0.1 eV for 29 (18%), by 1.12 eV at most, and only a higher one for 25. It found one for 1 of the 2 that had none.", "In 14 random cases with no spin in the narrower cells, VASP's r²SCAN+rVV10 gave the saddles' heights over their two ends within 0.008 eV of this program's on average (1.0% of their mean size), and 0.04 eV at worst."], "outcome": "The top is a saddle that was converged on DFT's forces, with a negative curvature along its mode. DFT relaxations from its two sides gave the structures before and after it. Those could stop at 0.05 eV/Å, so either may be a shelf and no true minimum.", "top_above_the_reactants_eV": {"covered": {"rev-vdW-DF2": 1.97, "r²SCAN+rVV10": 1.9, "optB88-vdW": 2.26, "RPBE": 2.77, "range": "0.87 eV, 39% of their mean size (0.36 eV without RPBE)"}, "clean": {"rev-vdW-DF2": 1.49, "r²SCAN+rVV10": 1.55, "optB88-vdW": 1.59, "RPBE": 1.68}}, "top_above_the_products_eV": {"covered": {"rev-vdW-DF2": 1.32, "r²SCAN+rVV10": 1.49, "optB88-vdW": 1.34, "RPBE": 1.87, "range": "0.55 eV, 37% of their mean size (0.17 eV without RPBE)"}, "clean": {"rev-vdW-DF2": 0.81, "r²SCAN+rVV10": 0.85, "optB88-vdW": 0.86, "RPBE": 1.03}}, "reaction_energy_eV": {"covered": {"rev-vdW-DF2": 0.65, "r²SCAN+rVV10": 0.41, "optB88-vdW": 0.93, "RPBE": 0.9, "range": "0.52 eV, 72% of their mean size (0.52 eV without RPBE)", "signs": "agree"}, "clean": {"rev-vdW-DF2": 0.68, "r²SCAN+rVV10": 0.7, "optB88-vdW": 0.73, "RPBE": 0.65}}, "rise_of_the_top_from_the_clean_face_eV": {"rev-vdW-DF2": 1.34, "r²SCAN+rVV10": 1.35, "optB88-vdW": 1.47, "RPBE": 2.43, "range": "1.09 eV, 66% of their mean size (0.13 eV without RPBE)", "signs": "agree"}, "rates": {"about": "By transition-state theory, at kT/h over the highest in free energy of the top and the two sides, with no tunnelling, diffusion or count of equivalent paths. Where two fragments meet, a constant is per site, and is to be multiplied by both coverages. The adsorbate's atoms vibrate harmonically on a rigid slab, with imaginary modes and those under 50 cm⁻¹ raised to that, which understates the entropy of what is loosely bound. They leave out the layer's own vibrations and the entropy of its arrangements.", "°C": [200, 300, 400], "forward": {"rev-vdW-DF2_zero_point_change_to_the_top_eV": -0.08, "rev-vdW-DF2_prefactor_over_the_top_at_300_°C_per_s": "1.8e+11", "log10_rate_constant_per_s": {"rev-vdW-DF2": [-8.8, -5.3, -2.9], "r²SCAN+rVV10": [-8.1, -4.7, -2.3], "optB88-vdW": [-12.0, -7.9, -5.0], "RPBE": [-17.3, -12.3, -8.8], "range": [9.2, 7.6, 6.5], "range_without_RPBE": [3.9, 3.2, 2.7]}}, "backward": {"rev-vdW-DF2_zero_point_change_to_the_top_eV": -0.08, "rev-vdW-DF2_prefactor_over_the_top_at_300_°C_per_s": "8.1e+11", "log10_rate_constant_per_s": {"rev-vdW-DF2": [-1.4, 1.0, 2.6], "r²SCAN+rVV10": [-3.1, -0.5, 1.4], "optB88-vdW": [-1.5, 0.8, 2.5], "RPBE": [-7.2, -3.9, -1.5], "range": [5.8, 4.9, 4.1], "range_without_RPBE": [1.7, 1.5, 1.2]}}}, "in_rev-vdW-DF2": {"apart": {"SiH4*": "it lies clear of the slab", "Cl*": "Cl to 1 Si", "HCl*": "it lies clear of the slab", "SiH3*": "Si to 2 Si and 1 W; H to 1 Si"}, "along_the_path": {"before": {"eV_against_the_top_on_the_structures_mesh": -0.76, "parting_Si1–H2_Å": 1.55, "forming_H2–Cl6_Å": 2.94, "bonded": "H to 1 Si; Cl to 1 Si"}, "top": {"eV_against_the_top_on_the_structures_mesh": 0.0, "parting_Si1–H2_Å": 1.83, "forming_H2–Cl6_Å": 1.65, "bonded": "Si to 1 Si; Cl to 1 Si"}, "after": {"eV_against_the_top_on_the_structures_mesh": -0.83, "parting_Si1–H2_Å": 3.63, "forming_H2–Cl6_Å": 1.31, "bonded": "Si to 1 Si"}}, "at_the_top": {"bonds_to_the_slab_Å": {"Si1–Si(s)": [2.53], "Cl6–Si(s)": [2.46]}, "own_bonds_Å": {"Si1–H2": 1.83, "Si1–H3": 1.49, "Si1–H4": 1.48, "Si1–H5": 1.49, "H2–Cl6": 1.65}, "bader_charge_e": -0.21, "bader_charges_e": {"Si1": 2.13, "H2": -0.03, "H3": -0.61, "H4": -0.62, "H5": -0.61, "Cl6": -0.47}, "work_function_eV": {"the_layer_alone": 5.82, "with_it": 5.41}, "wavenumbers_cm-1": "822i 86 123 133 158 218 237 317 448 475 731 802 889 905 1054 2155 2187 2245", "to_the_nearest_spectators_Å": ["H4–Cl(l) 2.63", "H3–Cl(l) 2.84", "Cl6–Cl(l) 3.23"], "structure_Å": "Si1 0.00 0.00 1.37; H2 -1.63 -0.30 0.60; H3 1.41 -0.37 1.09; H4 -0.17 1.45 1.58; H5 -0.56 -0.78 2.50; Cl6 -3.22 -0.02 0.94; Si(s) -0.57 -0.24 -1.08; Si(s) -3.13 0.43 -1.49; Cl(l) -0.89 3.98 1.41; Cl(l) 4.21 -0.26 1.58; Cl(l) -6.20 0.75 -0.04"}}, "doubts": ["Some of these results are doubtful; see the notes after them."], "notes_on_the_results": {"doubts": ["SiH4*, with the layer, moves an atom of the slab by about 1.73 Å, so it doesn't simply lie on the face as that was cut.", "Cl*, with the layer, moves an atom of the slab by about 1.74 Å, so it doesn't simply lie on the face as that was cut.", "HCl*, with the layer, moves an atom of the slab by about 1.71 Å, so it doesn't simply lie on the face as that was cut.", "SiH3*, with the layer, moves an atom of the slab by about 1.9 Å, so it doesn't simply lie on the face as that was cut.", "In rev-vdW-DF2 2 of 3 starts of SiH3* on the clean face didn't stay as they were. The lowest of those became SiH2* + H*, 0.44 eV below the given state, which may be short-lived.", "The top, with the layer, moves an atom of the slab by about 1.85 Å, so it doesn't simply lie on the face as that was cut."]}, "run_times": ["a search for a fragment's layers with the learned potential PET-MAD (102 atoms): 2,910 s on 16 vCPUs (AMD EPYC).", "anneals by molecular dynamics, and relaxations with a learned potential, and not DFT (94 atoms): 142 s on one shared H100.", "relaxations with a learned potential, and not DFT (94 atoms): 2 s on one shared H100.", "rev-vdW-DF2 relaxation of a slab in our DFT code, 5 runs (94 atoms): 54 to 220 s each on 16 vCPUs (AMD EPYC).", "rev-vdW-DF2 single point on a slab in our DFT code, with a search for lower electronic states, 4 runs (94 to 100 atoms): 36 to 281 s each on 16 vCPUs (AMD EPYC, Intel Xeon).", "a search for a fragment's poses with the learned potential PET-MAD (89 atoms): 140 s on 16 vCPUs (AMD EPYC).", "a search for a step's saddles with the learned potential PET-MAD, 2 runs (90 to 100 atoms): 2,319 to 2,550 s each on 16 vCPUs (AMD EPYC).", "a search for a fragment's poses among spectators with the learned potential PET-MAD (99 atoms): 672 s on 16 vCPUs (AMD EPYC).", "rev-vdW-DF2 search for a saddle and its ends in our DFT code, with the learned potential PET-MAD choosing the steps (100 atoms): 610 s on 16 vCPUs (AMD EPYC).", "r²SCAN+rVV10 single point on a slab in our DFT code, with a search for lower electronic states, 2 runs (94 to 100 atoms): 113 to 123 s each on 16 vCPUs (AMD EPYC).", "optB88-vdW single point on a slab in our DFT code, with a search for lower electronic states, 2 runs (94 to 100 atoms): 36 to 48 s each on 16 vCPUs (AMD EPYC).", "RPBE single point on a slab in our DFT code, with a search for lower electronic states, 2 runs (94 to 100 atoms): 33 to 58 s each on 16 vCPUs (AMD EPYC).", "rev-vdW-DF2 force constants of an adsorbate by finite differences in our DFT code (100 atoms): 989 s on 16 vCPUs (Intel Xeon)."]}